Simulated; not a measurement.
{"formula": "NaAu(IO3)4", "space_group": "P1", "property": "point defect", "of": {"defect": "Au on Na's site"}, "method": {"name": "r²SCAN supercell at one k-point, searched from several starting structures in PBEsol, corrected for its size, and set against HSE06's band edges", "program": "VASP 6.6.1, with our DFT code for the band edges and the permittivity, and pydefect 0.10.1 for the correction"}, "notes": ["Charges from +4 to 0 were calculated, in a supercell of 72 atoms whose images lie 10.4 Å apart. There, at one mean-value k-point, away from Γ, VASP relaxed 18 defect structures with PBEsol, and then, with r²SCAN, the best at each charge that the defect held. A relaxation stops, often at its first step in the second functional, once it is predicted to gain under 4 meV more in the first or 8 meV in the second, and that gain is counted. One that runs out of steps may have up to 50 meV left. The size correction (after Kumagai and Oba) uses a static permittivity of 7.1 to 10.3 by axis.", "Each charge's spin was chosen at a k-point that splits degenerate levels, and in PBEsol unless another came close there, so a higher one may be the true one. Only the nearest neighbours are listed, so longer bonds may be left out.", "The remaining notes are on the crystal's structure and ground state.", "A real form can lie above another if it is made at high pressure or temperature. DFT can also misrank two forms, as r²SCAN puts rutile above anatase, and hcp Co above bcc.", "In our tests on compounds of Rh, Ir, Pd, Pt or Au with oxygen or a halogen, the gap in r²SCAN was typically 30 to 50% narrower than HSE06's, which may itself be too wide."], "caution": "Some of these results are doubtful; see the notes after them.", "structure": {"cell": {"a": 5.56, "b": 7.022, "c": 8.223, "alpha": 106.17, "beta": 95.71, "gamma": 110.17}, "sites": [["Na", "1a", -0.0083, -0.007, 0.0094], ["Au", "1a", 0.2297, 0.0044, 0.464], ["I", "1a", 0.3263, 0.6311, 0.1607], ["I", "1a", 0.331, 0.7065, 0.6967], ["I", "1a", 0.6397, 0.3518, 0.8476], ["I", "1a", 0.708, 0.3058, 0.3309], ["O", "1a", 0.0369, 0.382, 0.0881], ["O", "1a", 0.089, 0.7833, 0.5749], ["O", "1a", 0.1112, 0.7863, 0.2296], ["O", "1a", 0.1803, 0.7228, 0.8811], ["O", "1a", 0.3134, 0.233, 0.691], ["O", "1a", 0.3508, 0.2209, 0.3452], ["O", "1a", 0.4657, 0.6452, 0.3725], ["O", "1a", 0.4893, 0.3127, 0.0283], ["O", "1a", 0.6051, 0.9645, 0.7715], ["O", "1a", 0.6492, 0.6214, 0.8821], ["O", "1a", 0.7081, 0.046, 0.221], ["O", "1a", 0.8456, 0.3395, 0.5509]], "relaxed_in": "r²SCAN", "starting_structure": "a measured one from the Crystallography Open Database"}, "values": {"stable_charges": null, "transition_levels": null, "formation_energy_with_fermi_level_at_valence_band_top_eV": null, "formation_energy_with_fermi_level_in_mid_gap_eV": null}, "ground_state": {"method": "r²SCAN", "program": "our DFT code", "energy_above_hull_meV_per_atom": 7, "magnetic_order": "none"}, "notes_on_the_results": {"notes": ["The band edges are HSE06's, by our DFT code, 3.6 eV apart. Aligned by the mean electrostatic potential, HSE06's valence-band top lies 0.65 eV below r²SCAN's, and its conduction-band bottom 0.41 eV above r²SCAN's, whose gap is 2.53 eV with the supercell's settings. These values leave out spin–orbit coupling, which hardly changes the ground state's gap. Unless it is said below, a deep level stays put while those edges move, so its depth changes by that edge's shift.", "The defect's levels aren't settled, since at a charge of +4 the whole cell rearranged. Started from the same rearrangement, the perfect supercell gains nothing that matters in PBEsol, so the rearrangement is the defect's own, and reaches too far for this cell.", "The study goes on without counting those runs of the defect, so none of the numbers below is settled. That leaves no calculated state at a charge of +4, though one there may be stable. It may lie far lower, so any formation energy below may be far too high, and any charge beyond those that were calculated is a guess. As the Fermi level rises through the gap, the defect's charge goes from +2 to +1, then 0. (+2/+1) lies 1.48 eV above the valence-band top and 2.11 eV below the conduction-band bottom. (+1/0) lies 1.80 eV above the valence-band top and 1.79 eV below the conduction-band bottom.", "At a charge of +2, it has 4 O at 2.01 to 2.08 Å, where Na had 8 O at 2.49 to 2.90 Å (of which 4 O are now 3.26 to 3.72 Å away), and lies 1.1 Å off the site, and 3 O atoms have moved 0.7 Å towards the defect's site. At a charge of +1, with one unpaired electron and 56% of the atoms' spin on one Au, it has 4 O at 2.15 to 2.26 Å, where Na had 8 O at 2.49 to 2.90 Å (of which 4 O are now 3.21 to 3.57 Å away), and lies 0.9 Å off the site. At a charge of 0, it has 4 O at 2.15 to 3.03 Å, where Na had 8 O at 2.49 to 2.90 Å (of which 4 O are now 2.96 to 3.19 Å away), and lies 0.6 Å off the site.", "Formation energy, not settled: 1.44 eV with the Fermi level in mid-gap (−1.84 eV at the valence-band top and 1.45 eV at the conduction-band bottom), with chemical potentials, counted from the elements at 0 K, of −0.36 eV for Au and −3.90 eV for Na, in equilibrium with solid Au₂O₃ from the Materials Project and solid NaIO₃ from the Materials Project. By these energies the crystal can't form from I₂ and O₂ at 1000 K and 1 bar (−1.06 eV for I and −1.10 eV for O), so the growth that needs the least of those gases is taken, whether or not it is the best. Where the energy is below zero, the defect would form until it had moved the Fermi level.", "At a charge of 0 the defect can capture a hole from the valence-band top, which frees 1.80 eV. Its luminescence isn't settled, since its levels aren't, so these numbers are only for information. The atoms then move, by 10.6 amu^½ Å in mass-weighted distance, and give 0.80 eV to phonons, so the emission peaks at 1.01 eV. Of that relaxation, 0.24 eV is the correction for the cell's size, mostly for the ions' polarisation beyond it. The motion and its forces are only those within the cell. By the forces that set off that motion, the phonons' mean energy is 37 meV, and so the Huang–Rhys factor is 22. That makes the band 0.40 eV wide at half its height in the cold, and 0.52 eV at 300 K. The two states' parabolas cross 0.32 eV up, which is the classical barrier to capture without light. Any error in HSE06's gap passes into these energies.", "At a charge of +4 at least one starting structure didn't settle, or rearranged the whole cell, and is left out. Where Au has a partly filled d or f shell, its levels are less sure, since r²SCAN misplaces such a shell. No run was made at a negative charge, since the search stops where PBEsol shows no level of the defect's own for more electrons, so such a state isn't ruled out.", "These further numbers aren't settled. A state at a charge of +4 isn't counted, since the whole cell rearranged. If it is counted, then by r²SCAN's own states, at +4, +2, +1 and 0, the uncounted state at a charge of +4 misses being stable by 0.04 eV.", "The remaining notes are on the crystal's structure and ground state.", "The crystal lies 7 meV per atom above another structure of this formula, a measured one (COD 4336341) in space group P2_1/c."], "on_the_method": {"known_error": "This sort of defect wasn't checked systematically, but donors' levels deeper than 0.1 eV were 0.4 eV from measured ones on average, and anion vacancies' 0.6 eV; formation energies were 0.5 eV off for Schottky and Frenkel pairs, nearly all in halides, and a like calculation of neutral oxygen vacancies was 0.8 eV off."}}, "run_times": {"this_property": ["Our DFT code, r²SCAN single point (18 atoms, 48 k-points): 43 s on 4 vCPUs (Intel Xeon).", "Our DFT code, HSE06 single point with band energies (18 atoms, 48 k-points, bands at 5 k-points): 3.5 min on 16 vCPUs (AMD EPYC).", "Our DFT code, r²SCAN single point with band energies (18 atoms, 72 k-points, bands at 4 k-points): 12 s on 16 vCPUs (AMD EPYC).", "Our DFT code, r²SCAN DFPT Γ-point phonons, permittivity and Born charges with their ground state (18 atoms, 60 k-points, further k-points of its own for the field's response): 1.8 min on 16 vCPUs (AMD EPYC).", "pydefect, finite-size charge corrections, 18 runs: 2 to 3 s each on 4 vCPUs, summing to 48 s.", "Its runs, timed or not, include those on the perfect crystal, and any on an element, but not those behind its hull of competing phases."]}}